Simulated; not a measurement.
{"formula": "SiO2", "space_group": "C222_1", "property": "spin–orbit splittings at the band edges", "method": {"name": "r²SCAN with spin–orbit coupling", "program": "dft", "known_error": "In our tests on 11 semiconductors with no atom heavier than tellurium, r²SCAN's split-off energies were typically 5% under the measured ones (in Carrier and Wei, arXiv:cond-mat/0403409), while its gaps are usually too narrow, and its spin splittings have had only one test against measurement (Sakano et al., arXiv:1205.3005)."}, "notes": ["The bands, and so the gap, were made self-consistent with spin–orbit coupling, with no atom moved.", "Coordinates of k are in the reciprocal axes of the conventional cell.", "The remaining notes are on the crystal's structure and ground state.", "The gap in r²SCAN is typically 20 to 30% too narrow, by our tests."], "caution": "The crystal's structure or ground state is in some doubt; see the notes after the results.", "structure": {"cell": {"a": 4.933, "b": 8.821, "c": 8.208}, "sites": [["Si", "8c", 0.0907, 0.1639, 0.4372], ["O", "4a", 0.809, 0, 0], ["O", "4b", 0, 0.1543, 0.25], ["O", "8c", 0.1608, 0.2182, 0.9514]], "relaxed_in": "r²SCAN", "starting_structure": "a calculated one from the Materials Project"}, "values": {"r²SCAN_gap_without_the_coupling_eV": 6.33, "r²SCAN_gap_with_the_coupling_eV": 6.33, "valence_top_at": "near k = (0, 0.96, 0)", "conduction_bottom_at": "Γ", "valence_spin_splitting_meV": 0, "valence_spin_splitting_coefficient_α_eV_Å": "under 0.05", "conduction_spin_splitting_meV": 0, "conduction_spin_splitting_coefficient_α_eV_Å": "under 0.05"}, "measured": ["Measured on SiO2 (quartz, P3121): band gap 9.0 eV (approximate).", "Measured on SiO2 (phase not stated): band gap 9.0 eV (indirect)."], "ground_state": {"method": "r²SCAN", "program": "dft", "energy_above_hull_meV_per_atom": 9, "magnetic_order": "none"}, "notes_on_the_results": {"notes": ["Without the coupling, neither edge is a threefold level that lies clear of the other bands, so no split-off energy is given.", "Spins at the valence edge: the band's two branches lie within 1 meV of each other. Near the zone-boundary point k = (0, 1, 0) they have no splitting that is linear in k, or one with a coefficient under 0.05 eV Å.", "Spins at the conduction edge: the band's two branches lie within 1 meV of each other. Near Γ they have no splitting that is linear in k, or one with a coefficient under 0.05 eV Å.", "The remaining notes are on the crystal's structure and ground state.", "The crystal's relaxation began in space group P2_1 with 12 atoms in the primitive cell, and ended within 0.03 Å of the higher symmetry of space group C222_1.", "The crystal lies 9 meV per atom above another structure of this formula, a measured one (COD 9005017) in space group P3_221."]}, "run_times": {"this_property": ["r²SCAN+SOC single point with band energies (12 atoms, 48 k-points, with a search for the band edges): 65 s on 16 vCPUs (AMD EPYC)."]}}